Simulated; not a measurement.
{"formula": "MnAsS4", "space_group": "C2/m", "property": "magnetic moments under pressure", "method": {"name": "r²SCAN+rVV10, from cells of slightly less and more volume with the shape and atoms relaxed, at 0 K", "program": "dft", "known_error": "In our tests of r²SCAN on three strongly magnetic metals, the net moment's fall with pressure was within 12% of the measured one in two of them, but three times too small in YFe₂, and in 29 crystals whose d ln m/d ln V was 1 or more, another meta-GGA found no magnetic order in half, and typically differed by a factor of two in the rest."}, "notes": ["Its molecules, chains or layers are only weakly bound to one another, so the modulus, and any slope per GPa, is rough.", "The remaining notes are on the crystal's structure and ground state.", "Without a U, r²SCAN+rVV10 can turn an insulating sulfide or selenide with moments into a metal, as r²SCAN did GaV₄S₈ in our tests, though most such metals had no gap in HSE06 either.", "r²SCAN+rVV10 can give a metal moments that are too large, or that the real one lacks, and can choose the wrong order."], "caution": "The crystal's structure or ground state is in some doubt; see the notes after the results.", "values": {"log_moment_slope_with_log_volume": 0.34, "hydrostatic_bulk_modulus_GPa": 29.9}, "structure": {"cell": {"a": 11.625, "b": 3.39, "c": 5.941, "beta": 99.62}, "sites": [["Mn", "2a", 0, 0, 0], ["As", "2d", 0, 0.5, 0.5], ["S", "4i", 0.1188, 0, 0.3536], ["S", "4i", 0.386, 0, 0.1213]], "relaxed_in": "r²SCAN+rVV10", "starting_structure": "a calculated one from the Alexandria database"}, "ground_state": {"method": "r²SCAN+rVV10", "program": "dft", "energy_above_hull_meV_per_atom": 52, "magnetic_order": "ferromagnetic", "kind_of_order_is_decided_in_this_method": false}, "notes_on_the_results": {"notes": ["With 2% less and more volume (steps of 0.02 in ln V), and the shape and atoms relaxed, in the same magnetic order, the pressure changes by +0.67 and −0.53 GPa, which is a bulk modulus of 29.9 GPa. Each 1% of volume changes a by 0.76%, b by 0.11% and c by 0.10%, and the angles too.", "The integral of the spin density's size, which is 0.60 μB per atom, changes by −0.69% when squeezed and by +0.65% when stretched, so d ln m/d ln V is 0.34. The net moment changes by −0.001 and 0.000 μB per formula unit.", "The remaining notes are on the crystal's structure and ground state.", "The magnetic order is undecided, since the lowest states are too close to rank with confidence."]}, "run_times": {"this_property": ["r²SCAN+rVV10 relaxation in a fixed cell, 9 runs (6 atoms, 768 k-points, spin-polarised): from 13 s (1 step) to 29 s (4 steps) on 16 vCPUs (AMD EPYC), summing to 3.2 min."]}}